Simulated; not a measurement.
{"formula": "LaPdAu3", "space_group": "P2_1/m", "property": "plasma frequency and Fermi velocity", "method": {"name": "r²SCAN", "program": "The DFT code and BoltzTraP2 26.3.1", "known_error": "In our tests on 28 metals, its plasma frequencies missed the measured ones by 13% in the median and were mostly too high, most of all in the magnets Fe and FeSn, at 1.7 and 2.6 times the measured."}, "notes": ["BoltzTraP2 interpolated the bands from 750 irreducible k-points. The sums over the Fermi surface are at 300 K, without spin–orbit coupling. The plasma frequency is Drude's, unscreened. All electrons are taken to have one mean free path λ, which isn't calculated. Correlations that make electrons heavier are left out."], "values": {"plasma_frequency_eV": 3.3, "rms_fermi_velocity_1e5_m_per_s": 4.9, "resistivity_times_mean_free_path_1e-16_ohm_m2": 23.5, "lowest_plasma_frequency_eV": 3.09, "highest_plasma_frequency_eV": 3.47, "resistivity_times_mean_free_path_along_best_axis_1e-16_ohm_m2": 21.0, "resistivity_times_mean_free_path_along_worst_axis_1e-16_ohm_m2": 27.3}, "structure": {"cell": {"a": 5.466, "b": 5.558, "c": 7.253, "beta": 109.44}, "sites": [["La", "2e", 0.2385, 0.25, 0.1673], ["Pd", "2e", 0.6316, 0.25, 0.9589], ["Au", "2e", 0.6755, 0.25, 0.6013], ["Au", "4f", 0.1944, 0.0062, 0.6937]], "relaxed_in": "r²SCAN", "starting_structure": "a calculated one from the Alexandria database"}, "ground_state": {"method": "r²SCAN", "program": "dft", "energy_above_hull_meV_per_atom": 99, "magnetic_order": "none"}, "notes_on_the_results": {"notes": ["The plasma frequency is 3.47 eV along b, 3.34 at 6° from a and 3.09 at 6° from the normal to the ab plane, with a root mean square of 3.30. On their own k-mesh, these sums have 0.36 states per eV and atom at the Fermi level.", "The resistivity times λ is 21.0 × 10⁻¹⁶ Ω m² along b, 23.0 along a and 27.3 normal to the ab plane, with a harmonic mean of 23.5."]}, "run_times": {"this_property": ["r²SCAN single point with band energies, 5 runs (10 atoms, 216 k-points): from 14 s (bands at 108 k-points) to 67 s (bands at 320 k-points) on 16 vCPUs (Intel Xeon), summing to 3.7 min.", "BoltzTraP2, band interpolation and Boltzmann transport, 3 runs (10 atoms, 4 bands): from 5 s (108 irreducible k-points) to 7 s (750 irreducible k-points) on 4 vCPUs (AMD EPYC), summing to 17 s.", "Together these used 61 vCPU-minutes."]}}